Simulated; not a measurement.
{"formula": "LiRhF6", "space_group": "R-3", "property": "magnetic ordering temperature, exchange couplings and magnons", "method": {"name": "r²SCAN fit to collinear orders' energies, with a classical Monte Carlo", "program": "The DFT code and UppASD 6.0.2", "known_error": "On insulators in our tests, it came within a quarter of the measured ordering temperature for 8 of 17, and was mostly too high."}, "notes": ["These values belong to the calculated collinear order, which may well not be the real one, and another order would have others.", "The couplings are from the energies of collinear orders, with the relaxed crystal held. 18 runs were made, in cells of up to 32 atoms. The k-meshes have 48 to 108 points. The order's distortion, which is averaged out of the structure, is left out of these runs too. It lowers the calculated order, so the model can understate that order's stability and its ordering temperature.", "The Curie–Weiss temperature is much rougher than an ordering temperature, and can have the wrong sign where couplings compete.", "With the same couplings, quantum spins S would have mean-field and Curie–Weiss temperatures (S + 1)/S times as large as these classical ones.", "The remaining notes are on the crystal's structure and ground state.", "r²SCAN can choose the wrong magnetic order, or give one to a crystal that really has none."], "caution": "Some of these results are doubtful; see the notes after them.", "structure": {"cell": {"a": 4.96, "c": 13.51}, "sites": [["Li", "3a", 0, 0, 0], ["Rh", "3b", 0, 0, 0.5], ["F", "18f", 0.0154, 0.3741, 0.2472]], "relaxed_in": "r²SCAN", "starting_structure": "a measured one from the Crystallography Open Database"}, "values": {"neel_temperature_K": null}, "ground_state": {"method": "r²SCAN", "program": "dft", "energy_above_hull_meV_per_atom": 0, "magnetic_order": "antiferromagnetic"}, "notes_on_the_results": {"notes": ["The fit is too poor for any of the figures below to be given as a value. Such a misfit comes from couplings of more than two spins, from orbitals that are filled differently in different orders, or from longer couplings than could be fitted.", "They are fitted to E = −Σ J e·e over pairs of unit vectors, so a positive J favours parallel spins. There are 6 couplings, out to 8.8 Å, which take in those of longer bonds. Of the couplings, 3 are too small to tell from none, and taken as none. The fit misses the energies by 0.80 meV per spin, where those energies span 6.3 meV per spin. The spins are Rh 2.0 μB, by the orders' net moments.", "The chief couplings in meV, each with the first atom's number of such neighbours and how their spins lie: Rh–Rh +0.37 (6 at 7.29 Å, parallel), −0.69 (6 at 8.59 Å, 67% opposed), +0.47 (6 at 8.81 Å, 67% opposed).", "All of one atom's couplings add up to: Rh +2.64 meV. In such a sum each counts as positive where it favours this order. In the model, parallel spins lie 0.87 meV per spin above this order, with the structure held.", "Cooled in UppASD, the model ends in a spiral or canted state, 0.59 meV per spin below this order. That gain is 31.0% of the cooled state's energy. In that state the Rh–Rh pairs at 8.59 Å that are parallel in this order have a mean cosine of −0.93, and the Rh–Rh pairs at 8.81 Å that are opposed in this order have a mean cosine of +0.62. The gain is under twice what the fit misses its own energies by, so it doesn't show which state is really lower.", "In a classical Monte Carlo (UppASD) the cooled state orders at 8.3 K, against 15 K in mean field. That state isn't the collinear order that was calculated. The order's stiffness depends on distant couplings, which stand in for all longer ones, so the Monte Carlo's figure is rough. The Curie–Weiss temperature is +3.4 K.", "The remaining notes are on the crystal's structure and ground state.", "In its magnetic order, a distortion strains the crystal by up to 0.8% and shifts atoms by up to 0.02 Å, which is averaged out in the structure that is given.", "Without a U, the gap in r²SCAN of a compound with moments on an open d shell can be several times too narrow.", "The ground state leaves out spin–orbit coupling, which is strong on Rh, and can change or remove the moments, and with them the order and any gap."]}, "run_times": {"this_property": ["r²SCAN single point, 16 runs (spin-polarised): from 10 s (16 atoms, 96 k-points) to 65 s (32 atoms, 60 k-points) on 16 vCPUs (AMD EPYC), summing to 7.1 min.", "r²SCAN single point, 2 runs (16 atoms, 108 k-points, spin-polarised): 12 s each on 4 vCPUs (AMD EPYC).", "UppASD, classical Heisenberg Monte Carlo temperature scan with the model's ground state (2 spins and 18 couplings per cell, supercells of some thousands of spins): 95 s on 16 vCPUs (AMD EPYC).", "Together these used 2.3 vCPU-hours."]}}